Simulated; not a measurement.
{"formula": "ScFeSi", "space_group": "I4/mmm", "property": "orbital make-up of the electronic states", "method": {"name": "r²SCAN, with Löwdin's projections of the states", "program": "our DFT code", "known_error": "In our tests on 61 crystals, our DFT code and VASP agreed within 0.05 eV on a centre and 1 point on a share nine times in ten, but another choice of orbitals often changes a share by 10 to 60% of itself, and typically moves a centre by 0.1 eV, or by 0.3 for an early metal's d and 0.7 for a metal's p."}, "notes": ["Our DFT code projects the states on free atoms' orbitals, made orthogonal by Löwdin's method, and our own script averages over energy, so counts and shares are approximate.", "A shell's centre is the mean energy of the middle 80% of its filled states, over all its element's atoms, and its marks are the means around their 10% and 90% points. Its count includes its share of the bonds, so a formally empty shell has one too.", "Energies are from the Fermi level, and states are counted down to −12 eV, or −17 for Sc 3d and Si 3p. A shell may have gaps between its marks, so its centre is a mean and needn't be a level. Weight in a distant band can pull a mark far out, and the centre too.", "Densities of states are of both spins, and are converged to about 5%, except beside narrow peaks and in dips. Those at the Fermi level are averaged over about 0.1 eV, so beside a steep edge they take in its tail.", "The rest of the states lies in shells that aren't named, such as most elements' outer s, or in no orbital, as between the atoms. Most metals' empty p shells aren't projected on, so their neighbours' counts and shares take in part of that weight.", "The d shell of Sc is wide enough to take in part of the neighbours' states, so its weight in the filled states and at the Fermi level can be too high.", "The remaining notes are on the crystal's structure and ground state.", "r²SCAN puts the magnetic metals Cr, Fe and Co too low in energy beside many of their compounds, so one that has been made can seem unstable, most of all where that element is among its competing phases.", "r²SCAN can give a metal moments that are too large, or that the real one lacks, and can choose the wrong order."], "caution": "The crystal's structure or ground state is in some doubt; see the notes after the results.", "values": {"filled_shells": {"Sc 3d": {"electrons_per_atom": 1.9, "centre_eV": -1.72, "lower_mark_eV": -5.5, "upper_mark_eV": -0.2}, "Fe 3d": {"electrons_per_atom": 6.7, "centre_eV": -2.65, "lower_mark_eV": -4.4, "upper_mark_eV": -0.6}, "Si 3p": {"electrons_per_atom": 3.3, "centre_eV": -2.92, "lower_mark_eV": -5.3, "upper_mark_eV": -0.8}}, "states_at_the_fermi_level_per_eV_per_atom": 0.62, "mean_states_per_eV_per_atom_in_ranges_from_the_fermi_level": {"−1.5 to 0 eV": 0.75, "−0.3 to 0 eV": 0.79, "0 to 0.3 eV": 0.54, "0 to 1.5 eV": 0.71}, "shares_at_the_fermi_level_percent": {"Sc 3d": 43, "Fe 3d": 38, "Si 3p": 10, "the rest": 10}, "states_at_the_fermi_level_per_eV_per_atom_of_its_element": {"Sc 3d": 0.8, "Fe 3d": 0.7, "Si 3p": 0.18}}, "structure": {"cell": {"a": 3.742, "c": 13.561}, "sites": [["Sc", "4e", 0, 0, 0.1694], ["Fe", "4c", 0, 0.5, 0], ["Si", "4e", 0, 0, 0.3828]], "relaxed_in": "r²SCAN", "starting_structure": "a calculated one from the Alexandria database"}, "ground_state": {"method": "r²SCAN", "program": "our DFT code", "energy_above_hull_meV_per_atom": 39, "magnetic_order": "ferromagnetic"}, "notes_on_the_results": {"notes": ["Within 1.5 eV of the Fermi level the density of states, per eV and atom and averaged over about 0.1 eV, is highest (1.20) at +1.10 eV. Within 1.5 eV of the Fermi level it is lowest (0.49) at +0.25 eV.", "The remaining notes are on the crystal's structure and ground state.", "The crystal lies 39 meV per atom above another structure of this formula, one from the Materials Project in space group Pnma."]}, "run_times": {"this_property": ["Our DFT code, r²SCAN single point with density of states (6 atoms, 10×10×10 k-mesh, 18×18×18 k-mesh for the density of states, spin-polarised): 55 s on 16 vCPUs (Intel Xeon)."]}}